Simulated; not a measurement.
{"formula": "VC10N2H8F3", "space_group": "I222", "property": "orbital make-up of the electronic states", "method": {"name": "r²SCAN+rVV10, with Löwdin's projections of the states", "program": "our DFT code", "known_error": "In our tests on 61 crystals, our DFT code and VASP agreed within 0.05 eV on a centre and 1 point on a share nine times in ten, but another choice of orbitals often changes a share by 10 to 60% of itself, and typically moves a centre by 0.1 eV, or by 0.3 for an early metal's d and 0.7 for a metal's p."}, "notes": ["Our DFT code projects the states on free atoms' orbitals, made orthogonal by Löwdin's method, and our own script averages over energy, so counts and shares are approximate.", "A shell's centre is the mean energy of the middle 80% of its filled states, over all its element's atoms, and its marks are the means around their 10% and 90% points. Its count includes its share of the bonds, so a formally empty shell has one too.", "What a shell has below the lowest energy that is counted, as in the 2s bands of N, O and F, is left out, so its count can be short.", "Energies are from the valence-band top, and states are counted down to −12 eV. A shell may have gaps between its marks, so its centre is a mean and needn't be a level. Weight in a distant band can pull a mark far out, and the centre too.", "The shares of the highest filled and the lowest empty state are means over any states that are degenerate with them. Those within 0.3 eV can differ, since a flatter band nearby can outweigh that state.", "The rest of the states lies in shells that aren't named, such as most elements' outer s, or in no orbital, as between the atoms. Most metals' empty p shells aren't projected on, so their neighbours' counts and shares take in part of that weight.", "The remaining notes are on the crystal's structure and ground state.", "Without a U, the gap in r²SCAN+rVV10 of a compound with moments on an open d shell can be several times too narrow.", "r²SCAN+rVV10 can choose the wrong magnetic order, or give one to a crystal that really has none."], "values": {"filled_shells": {"N 2p": {"electrons_per_atom": 3.1, "centre_eV": -5.52, "lower_mark_eV": -8.7, "upper_mark_eV": -3.2}, "H 1s": {"electrons_per_atom": 0.6, "centre_eV": -7.08, "lower_mark_eV": -9.9, "upper_mark_eV": -4.5}, "V 3d": {"electrons_per_atom": 3.0, "centre_eV": -2.49, "lower_mark_eV": -6.9, "upper_mark_eV": 0.0}, "C 2p": {"electrons_per_atom": 2.6, "centre_eV": -6.05, "lower_mark_eV": -9.6, "upper_mark_eV": -2.9}, "F 2p": {"electrons_per_atom": 5.6, "centre_eV": -5.11, "lower_mark_eV": -7.0, "upper_mark_eV": -4.0}}, "shares_within_0.3_eV_of_the_valence_band_top_percent": {"V 3d": 81, "F 2p": 15, "C 2p": 3, "the rest": 1}, "shares_within_0.3_eV_of_the_conduction_band_bottom_percent": {"V 3d": 42, "C 2p": 35, "N 2p": 14, "F 2p": 6, "the rest": 3}, "shares_of_the_highest_filled_state_percent": {"V 3d": 81, "F 2p": 15, "C 2p": 3, "the rest": 1}, "shares_of_the_lowest_empty_state_percent": {"C 2p": 65, "N 2p": 27, "V 3d": 3, "H 1s": 1, "the rest": 4}}, "structure": {"cell": {"a": 3.846, "b": 10.69, "c": 11.283}, "sites": [["N", "4i", 0, 0, 0.1877], ["H", "8k", 0.1985, 0.1888, 0.4164], ["H", "8k", 0.1913, 0.1794, 0.1954], ["V", "2a", 0, 0, 0], ["C", "4i", 0, 0, 0.4348], ["C", "8k", 0.1066, 0.1008, 0.2487], ["C", "8k", 0.1069, 0.1054, 0.3712], ["F", "2b", 0.5, 0, 0], ["F", "4g", 0, 0.1743, 0]], "relaxed_in": "r²SCAN+rVV10", "starting_structure": "a measured one from the Crystallography Open Database"}, "ground_state": {"method": "r²SCAN+rVV10", "program": "our DFT code", "energy_above_hull_meV_per_atom": 182, "magnetic_order": "antiferromagnetic"}, "run_times": {"this_property": ["Our DFT code, r²SCAN+rVV10 single point with density of states (48 atoms, 4×4×4 k-mesh, 392-point k-mesh for the density of states, spin-polarised): 2.8 min on 16 vCPUs (AMD EPYC)."]}}